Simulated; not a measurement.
{"material": "amorphous Ta₆₈Ge₂₄Te₈ oxide", "family": "optical oxide films and glasses", "design": {"base": "Ta", "second": "Ge", "second_percent": 24, "third": "Te", "third_percent": 8, "fourth": null, "fourth_percent": 0}, "nominal_atomic_percent": {"Ge": 7.19, "O": 70.06, "Ta": 20.36, "Te": 2.4}, "method": "One cell of this glass, which learned potentials quenched from the melt and DFT then relaxed. One cell's values scatter about the glass's. Springs kept the hot anions from pairing. So fast a quench leaves more disorder than a real glass has, and the composition may really crystallise or unmix. VASP then calculated the cells in r²SCAN+rVV10 at one k-point, without spin. A cell counts as relaxed if no force is over 0.15 eV/Å. A learned potential proposes how the ions follow a strain or a field, and directions in which it slides are pinned. That can leave one cell's modulus a fifth too high. The moduli are Voigt's averages, an upper bound. Neighbours are counted within 1.32 times the cation's usual distance to its three nearest anions, and their means are over the cations. The mean bond length averages each kind of bond's median. The formation energy is from the elements' crystals and molecules, whose runs had their own cutoff and k-meshes, with no correction. The electrons' responses are plain r²SCAN's. The spectrum is of independent electrons on a finer mesh, with the empty bands raised by HSE06's shift. Tauc's line is fitted where α is 30,000 to 200,000 per cm, and no gap is given where it ends well below the cells' lowest transitions. The index is at 633 nm, from ε∞ in a finite field, with that spectrum's dispersion.", "check_against_measurements": {"summary": "Against measurements on dense films and bulk glasses of oxides and oxynitrides, this method's mean error, and its root-mean-square error in a change, were: density 1% low and 5% (45 cases); Young's modulus 18% low and 21% (29 cases); index 1% high and 3% (34 cases); dielectric constant κ 3% low and 37% (76 cases); Tauc gap 13% low and 23% (31 cases, and 1 with no value). Over amorphous materials of all sorts, they were 1% high and 2% for 50 bond lengths, and 1% high and 13% for 53 coordination numbers. No formation energy or thermal conductivity was compared.", "properties": {"density": {"bar": "met", "least_change_taken_as_resolved": "12%"}, "Young's modulus": {"bar": "missed, with an error in a change of 21% (23% among films), against a bar of 11% and 64% for predicting no change", "least_change_taken_as_resolved": "26%"}, "refractive index": {"bar": "missed, with an error in a change of 4.1% among films, against a bar of 3.5% and 19% for predicting no change", "least_change_taken_as_resolved": "7%"}, "dielectric constant κ": {"bar": "missed, with an error in a change of 37% (45% among films), against a bar of 15% and 90% for predicting no change", "least_change_taken_as_resolved": "57%"}, "Tauc gap": {"bar": "missed, with an error in a change of 23%, against a bar of 9% and 39% for predicting no change", "least_change_taken_as_resolved": "26%"}, "mean bond length": {"bar": "missed, with an error in a change of 2.7% among films, against a bar of 2% and 22% for predicting no change", "least_change_taken_as_resolved": "4%"}, "mean coordination number": {"bar": "missed, with an error in a change of 13% (15% among films), against a bar of 10% and 69% for predicting no change", "least_change_taken_as_resolved": "17%"}}}, "atoms_in_the_cell": {"Ge": 7, "O": 70, "Ta": 20, "Te": 3}, "density_g_per_cm3": 6.783, "youngs_modulus_gpa": 94.779, "mean_coordination": 5.3, "mean_bond_length_angstrom": 1.938, "formation_energy_ev_per_atom": -2.567, "static_dielectric_constant": 18.201, "refractive_index": 2.067, "tauc_gap_ev": 3.923, "bulk_modulus_gpa": 72.088, "shear_modulus_gpa": 36.998, "electronic_dielectric_constant": 4.095, "hse06_gap_between_levels_at_gamma_ev": 3.884, "failures": [], "structure_from_the_learned_potential": {"cubic_cell_side_angstrom": 11.161, "positions_angstrom": {"Ge": [[5.658, 2.546, 8.479], [6.071, 6.985, 2.127], [11.151, 10.573, 1.323], [1.307, 5.157, 2.002], [5.25, 3.632, 2.931], [6.313, 1.606, 1.235], [5.839, 5.421, 8.826]], "O": [[10.13, 4.528, 8.327], [4.725, 7.578, 3.167], [5.567, 3.861, 9.634], [2.467, 10.268, 7.302], [8.407, 3.234, 6.101], [7.421, 6.095, 1.187], [8.815, 4.733, 3.074], [4.821, 2.265, 1.93], [10.47, 5.368, 6.001], [2.923, 10.209, 10.352], [9.777, 0.888, 4.998], [1.905, 5.743, 4.742], [0.024, 9.478, 11.107], [11.111, 1.036, 0.667], [0.062, 6.215, 2.808], [10.299, 1.972, 7.834], [3.609, 7.449, 5.476], [6.088, 8.189, 0.794], [7.782, 7.513, 7.237], [9.337, 2.011, 2.594], [7.179, 0.565, 2.298], [7.733, 9.808, 4.066], [0.584, 6.333, 9.668], [8.944, 6.132, 9.808], [3.234, 1.734, 5.546], [1.863, 1.997, 7.702], [6.212, 0.84, 10.893], [0.872, 0.438, 9.503], [7.65, 10.363, 7.764], [2.345, 7.564, 7.913], [7.405, 7.22, 3.334], [5.691, 9.794, 9.76], [5.305, 5.454, 5.15], [0.722, 8.067, 5.656], [9.657, 7.386, 4.138], [0.861, 3.034, 5.57], [7.047, 1.518, 8.553], [4.271, 1.515, 8.648], [1.117, 3.666, 2.914], [7.999, 5.851, 5.569], [1.762, 4.853, 7.674], [9.006, 0.472, 10.038], [9.858, 5.231, 0.933], [4.967, 11.087, 6.557], [4.383, 5.874, 8.001], [10.133, 7.299, 7.797], [3.594, 7.583, 10.464], [10.629, 9.914, 8.263], [6.512, 3.331, 4.079], [7.199, 4.997, 7.763], [4.836, 10.977, 3.766], [2.75, 6.029, 2.357], [6.324, 6.689, 9.861], [1.363, 10.079, 2.249], [7.239, 0.893, 5.04], [9.181, 7.838, 1.028], [0.503, 3.215, 9.598], [3.691, 3.892, 3.858], [7.113, 3.203, 1.242], [9.594, 3.081, 10.975], [9.826, 10.428, 2.442], [2.339, 1.192, 3.161], [9.161, 9.15, 5.955], [8.228, 9.001, 9.806], [5.231, 5.324, 2.468], [5.616, 3.189, 6.831], [3.971, 9.821, 1.586], [2.648, 9.724, 4.665], [6.137, 8.699, 5.544], [1.117, 4.691, 0.375]], "Ta": [[8.644, 0.286, 3.499], [0.187, 6.461, 4.813], [9.109, 8.987, 7.843], [2.156, 2.737, 4.214], [8.922, 3.5, 1.629], [4.373, 9.139, 10.976], [7.84, 7.949, 5.224], [9.043, 5.837, 7.398], [6.022, 10.59, 5.095], [7.869, 7.35, 10.783], [0.619, 3.371, 7.48], [7.24, 10.953, 9.529], [6.705, 4.315, 5.729], [10.588, 1.567, 10.06], [9.138, 6.536, 2.404], [10.725, 4.942, 10.296], [2.41, 8.584, 6.269], [3.306, 0.836, 7.176], [3.016, 10.558, 3.043], [3.824, 6.135, 4.021]], "Te": [[2.651, 6.044, 9.043], [1.144, 9.722, 9.545], [8.788, 1.428, 6.584]]}}, "structure_relaxed_by_dft": {"cubic_cell_side_angstrom": 11.129, "positions_angstrom": {"Ge": [[5.618, 2.551, 8.478], [6.035, 6.981, 2.113], [0.016, 10.511, 1.327], [1.296, 5.138, 1.991], [5.219, 3.618, 2.903], [6.289, 1.549, 1.254], [5.804, 5.427, 8.804]], "O": [[10.075, 4.505, 8.337], [4.687, 7.578, 3.147], [5.57, 3.869, 9.632], [2.42, 10.257, 7.316], [8.412, 3.238, 6.073], [7.398, 6.083, 1.178], [8.759, 4.706, 3.075], [4.793, 2.234, 1.911], [10.467, 5.274, 6.017], [2.944, 10.252, 10.304], [9.793, 0.905, 5.008], [1.89, 5.685, 4.714], [0.043, 9.444, 11.06], [11.097, 1.017, 0.68], [0.048, 6.199, 2.806], [10.285, 1.977, 7.798], [3.574, 7.404, 5.458], [6.096, 8.198, 0.779], [7.757, 7.505, 7.221], [9.314, 1.978, 2.6], [7.162, 0.532, 2.334], [7.701, 9.76, 4.077], [0.577, 6.346, 9.649], [8.921, 6.132, 9.785], [3.199, 1.718, 5.515], [1.845, 2.041, 7.661], [6.186, 0.717, 10.911], [0.876, 0.416, 9.449], [7.628, 10.322, 7.698], [2.338, 7.551, 7.894], [7.371, 7.196, 3.33], [5.673, 9.736, 9.637], [5.3, 5.44, 5.118], [0.725, 8.03, 5.622], [9.616, 7.338, 4.167], [0.837, 3.029, 5.534], [6.999, 1.506, 8.554], [4.215, 1.546, 8.67], [1.073, 3.64, 2.884], [7.985, 5.83, 5.548], [1.752, 4.876, 7.669], [9.003, 0.48, 9.973], [9.818, 5.214, 0.938], [4.953, 11.1, 6.59], [4.341, 5.848, 7.973], [10.122, 7.259, 7.741], [3.545, 7.617, 10.429], [10.653, 9.849, 8.224], [6.476, 3.298, 4.057], [7.165, 4.998, 7.736], [4.834, 10.973, 3.795], [2.731, 6.035, 2.329], [6.301, 6.7, 9.828], [1.39, 9.981, 2.243], [7.255, 0.892, 5.055], [9.17, 7.822, 1.034], [0.509, 3.214, 9.556], [3.662, 3.889, 3.828], [7.102, 3.148, 1.215], [9.59, 3.07, 10.948], [9.827, 10.369, 2.464], [2.312, 1.181, 3.109], [9.161, 9.131, 5.926], [8.229, 8.996, 9.767], [5.199, 5.315, 2.441], [5.599, 3.17, 6.816], [4.028, 9.873, 1.558], [2.658, 9.72, 4.672], [6.087, 8.667, 5.546], [1.117, 4.665, 0.357]], "Ta": [[8.65, 0.279, 3.516], [0.173, 6.414, 4.811], [9.104, 8.963, 7.809], [2.135, 2.72, 4.187], [8.902, 3.474, 1.63], [4.38, 9.157, 10.916], [7.808, 7.944, 5.207], [9.007, 5.809, 7.373], [6.008, 10.567, 5.133], [7.848, 7.356, 10.765], [0.586, 3.414, 7.429], [7.223, 10.907, 9.474], [6.688, 4.294, 5.702], [10.592, 1.563, 10.031], [9.102, 6.511, 2.41], [10.69, 4.938, 10.274], [2.4, 8.577, 6.249], [3.266, 0.855, 7.18], [3.034, 10.537, 3.027], [3.797, 6.112, 4.006]], "Te": [[2.628, 6.05, 9.035], [1.185, 9.681, 9.515], [8.781, 1.44, 6.567]]}}, "run_times": ["melt and quench on the learned potential PET-MAD-S 1.6 (with VASP's single points, to correct its pressure), 6 runs (97 to 100 atoms): 7,537 to 9,080 s each on 4 vCPUs (AMD EPYC).", "r²SCAN+rVV10 relaxation in VASP, 6 runs (97 to 100 atoms): 1,041 to 3,980 s each on 16 vCPUs (AMD EPYC, Intel Xeon).", "r²SCAN response to a field in VASP, 4 runs (97 to 100 atoms): 2,014 to 2,919 s each on 16 vCPUs (AMD EPYC).", "r²SCAN+rVV10 force constants in VASP, 4 runs (97 to 100 atoms): 926 to 1,309 s each on 16 vCPUs (AMD EPYC, Intel Xeon).", "r²SCAN+rVV10 elastic constants in VASP, 6 runs (97 to 100 atoms): 1,563 to 3,265 s each on 16 vCPUs (AMD EPYC).", "HSE06 levels in VASP, 4 runs (97 to 100 atoms): 241 to 423 s each on 16 vCPUs (AMD EPYC, Intel Xeon).", "r²SCAN optical spectrum in VASP, 4 runs (97 to 100 atoms): 820 to 1,575 s each on 16 vCPUs (AMD EPYC, Intel Xeon).", "r²SCAN response to a field in VASP (again, by damped steps, as the Born charges had missed their sum rule) (100 atoms): 5,409 s on 16 vCPUs (AMD EPYC)."]}